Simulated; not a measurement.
{"formula": "SrCaAg3", "space_group": "Cmcm", "property": "orbital make-up of the electronic states", "method": {"name": "r²SCAN, with Löwdin's projections of the states", "program": "our DFT code", "known_error": "In our tests on 61 crystals, our DFT code and VASP agreed within 0.05 eV on a centre and 1 point on a share nine times in ten, but another choice of orbitals often changes a share by 10 to 60% of itself, and typically moves a centre by 0.1 eV, or by 0.3 for an early metal's d and 0.7 for a metal's p."}, "notes": ["Our DFT code projects the states on free atoms' orbitals, made orthogonal by Löwdin's method, and our own script averages over energy, so counts and shares are approximate.", "A shell's centre is the mean energy of the middle 80% of its filled states, over all its element's atoms, and its marks are the means around their 10% and 90% points. Its count includes its share of the bonds, so a formally empty shell has one too.", "Energies are from the Fermi level, and states are counted down to −12 eV. A shell may have gaps between its marks, so its centre is a mean and needn't be a level. Weight in a distant band can pull a mark far out, and the centre too.", "Densities of states are of both spins, and are converged to about 5%, except beside narrow peaks and in dips. Those at the Fermi level are averaged over about 0.1 eV, so beside a steep edge they take in its tail.", "The empty d shells of Sr and Ca are projected on for the shares, and not for the counts.", "The d shells of Sr and Ca are wide enough to take in part of the neighbours' states, so their weight at the Fermi level can be too high."], "caution": "Some of these results are doubtful; see the notes after them.", "values": {"filled_shells": {"Ag 4d": {"electrons_per_atom": 9.9, "centre_eV": -4.98, "lower_mark_eV": -5.7, "upper_mark_eV": -4.2}}, "states_at_the_fermi_level_per_eV_per_atom": 0.47, "mean_states_per_eV_per_atom_in_ranges_from_the_fermi_level": {"−1.5 to 0 eV": 0.34, "−0.3 to 0 eV": 0.45, "0 to 0.3 eV": 0.44, "0 to 1.5 eV": 0.65}, "shares_at_the_fermi_level_percent": {"Sr 4d": 22, "Ca 3d": 20, "Ag 4d": 4, "the rest": 54}, "states_at_the_fermi_level_per_eV_per_atom_of_its_element": {"Sr 4d": 0.53, "Ca 3d": 0.48, "Ag 4d": 0.028}}, "structure": {"cell": {"a": 4.083, "b": 28.073, "c": 4.672}, "sites": [["Sr", "4c", 0, 0.0743, 0.25], ["Ca", "4c", 0, 0.7933, 0.25], ["Ag", "4c", 0, 0.3769, 0.25], ["Ag", "4c", 0, 0.4747, 0.25], ["Ag", "4c", 0, 0.6781, 0.25]], "relaxed_in": "r²SCAN", "starting_structure": "a calculated one from the Alexandria database"}, "ground_state": {"method": "r²SCAN", "program": "our DFT code", "energy_above_hull_meV_per_atom": 13, "magnetic_order": "none"}, "notes_on_the_results": {"notes": ["Within 1.5 eV of the Fermi level the density of states, per eV and atom and averaged over about 0.1 eV, is highest (0.84) at +0.90 eV. Within 1.5 eV of the Fermi level it is lowest (0.26) at the lower end of that range.", "The rest of the states lies in shells that aren't named, such as most elements' outer s, or in no orbital, as between the atoms. At the Fermi level it is so large that the named shells are a poor description. Most metals' empty p shells aren't projected on, so their neighbours' counts and shares take in part of that weight."]}, "run_times": {"this_property": ["Our DFT code, r²SCAN single point with density of states, 2 runs (10 atoms, 648 k-points, 3,584-point k-mesh for the density of states): 79 to 82 s each on 16 vCPUs (AMD EPYC).", "Of these, the runs added for the analysis of the shells (methods run: r²SCAN) used 22 vCPU-minutes.", "Of these, the runs added for the analysis of the Fermi level (methods run: r²SCAN) used 21 vCPU-minutes.", "A calculation may also rest on runs that weren't added for it."]}}